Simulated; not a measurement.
{"formula": "VCrAl", "space_group": "P3m1", "property": "band gap", "method": {"name": "HSE06, without phonons or spin–orbit coupling", "program": "dft", "known_error": "In our tests HSE06 closed several narrow gaps, of up to 0.3 eV, and an optical one of 0.75 eV. A zero can also be false where the real crystal has a lower symmetry."}, "notes": ["The remaining notes are on the crystal's structure and ground state.", "r²SCAN puts the magnetic metals Cr, Fe and Co too low in energy beside many of their compounds, so one that has been made can seem unstable, most of all where that element is among its competing phases.", "r²SCAN can give a metal moments that are too large, or that the real one lacks, and can choose the wrong order."], "caution": "The crystal's structure or ground state is in some doubt; see the notes after the results.", "values": {"band_gap_eV": 0.0}, "structure": {"cell": {"a": 4.248, "c": 2.627}, "sites": [["V", "1a", 0, 0, 0], ["Cr", "1b", "1/3", "2/3", 0.2475], ["Al", "1c", "2/3", "1/3", 0.6141]], "relaxed_in": "r²SCAN", "starting_structure": "a calculated one from the Alexandria database"}, "ground_state": {"method": "r²SCAN", "program": "dft", "energy_above_hull_meV_per_atom": 66, "band_gap_eV": 0.0, "magnetic_order": "antiferromagnetic"}, "notes_on_the_results": {"notes": ["The remaining notes are on the crystal's structure and ground state.", "Another structure of this formula, one from OQMD in space group I4mm, lies 43 meV per atom below the crystal."]}, "run_times": {"this_property": ["HSE06 single point with band energies (6 atoms, 240 k-points, bands at 6 k-points, spin-polarised): 40 s on 16 vCPUs (Intel Xeon).", "HSE06 single point (6 atoms, 240 k-points, spin-polarised): 25 s on 16 vCPUs (Intel Xeon).", "Together these used 17 vCPU-minutes."]}}